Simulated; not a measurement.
{"formula": "CuMg(SO4)2", "space_group": "P2_1/c", "property": "phonon spectrum", "method": {"name": "harmonic phonons by finite displacements in r²SCAN", "program": "The DFT code for the forces and phonopy 4.13 for the interpolation, with our own scripts for the force constants and sums", "known_error": "In our tests of r²SCAN on magnetic insulators, mostly with a U, the highest optical frequency at Γ, without any longitudinal shift, was typically 1% from the measured one and at worst 35% (17 crystals), and the entropy, which lacks the spins' part, up to 22% too low (4)."}, "notes": ["The force constants are from frozen waves at 8 distinct wavevectors, on a superlattice that is at least 9 Å across.", "The LO–TO splitting is from Born charges and ε∞ found by perturbation theory with PBEsol+U, on the crystal as relaxed in PBEsol+U, with a U of 7 eV on Cu, so the longitudinal modes and the highest frequency are less sure than the rest.", "The optical frequencies at Γ are without the shift of the longitudinal modes.", "On a superlattice under 10 Å across the displacements may be off by 5% or more, since it has few of the long waves on which they rest.", "The sums over the modes are given whether or not the crystal survives to each temperature, and leave out anharmonicity, thermal expansion and the spins' part.", "An instability between the calculated wavevectors could be missed, as could a weak one to a uniform strain.", "The Debye temperature is that of a Debye spectrum with the same mean frequency, and can lie far from the usual one, which rests on the sound waves.", "The dispersion's lines are in the reciprocal axes of the conventional cell, and run from Γ up to the wave that doubles the primitive cell. A point with * is interpolated, which is least sure for the lowest branches, and can make a real mode imaginary. At ζ = 0 the longitudinal modes have their shift for that direction. On a superlattice under 10 Å across, a low mode with * can be off by half or more, as one was in our test of HfVGe.", "Wavevectors q are in the reciprocal axes of the conventional cell.", "The remaining notes are on the crystal's structure and ground state.", "r²SCAN can choose the wrong magnetic order, or give one to a crystal that really has none."], "caution": "The crystal's structure or ground state is in some doubt; see the notes after the results.", "values": {"has_imaginary_modes": false, "highest_frequency_cm-1": 1286, "optical_frequencies_at_gamma_cm-1": [78, 97, 108, 127, 135, 137, 142, 145, 151, 162, 170, 177, 182, 192, 198, 210, 214, 222, 226, 231, 244, 246, 250, 279, 283, 285, 312, 316, 325, 338, 363, 395, 405, 451, 476, 484, 488, 491, 494, 494, 494, 579, 588, 588, 590, 596, 598, 601, 606, 671, 680, 682, 700, 948, 951, 965, 986, 1056, 1066, 1067, 1134, 1145, 1146, 1148, 1169, 1199, 1203, 1217, 1228], "highest_longitudinal_frequency_at_gamma_cm-1": 1286, "frequencies_at_zone_boundary_cm-1": {"q = (1/2, 1/2, 1/2)": [59, 59, 83, 83, 128, 128, 129, 129, 151, 151, 162, 162, 171, 171, 176, 176, 200, 200, 212, 212, 219, 219, 240, 240, 249, 249, 287, 287, 294, 294, 313, 313, 354, 354, 387, 387, 464, 464, 482, 482, 496, 496, 504, 504, 578, 578, 596, 596, 600, 600, 604, 604, 674, 674, 697, 697, 960, 960, 964, 964, 1068, 1068, 1070, 1070, 1154, 1154, 1174, 1174, 1226, 1226, 1266, 1266], "q = (0, 1/2, 0)": [62, 62, 74, 74, 105, 105, 131, 131, 152, 152, 160, 160, 167, 167, 176, 176, 180, 180, 205, 205, 217, 217, 225, 225, 240, 240, 311, 311, 312, 312, 316, 316, 354, 354, 402, 402, 464, 464, 485, 485, 494, 494, 496, 496, 582, 582, 591, 591, 600, 600, 604, 604, 676, 676, 692, 692, 957, 957, 993, 993, 1061, 1061, 1136, 1136, 1147, 1147, 1166, 1166, 1202, 1202, 1222, 1222], "q = (1/2, 0, 1/2)": [72, 72, 97, 97, 121, 121, 150, 150, 162, 162, 165, 165, 171, 171, 180, 180, 188, 188, 204, 204, 216, 216, 226, 226, 243, 243, 290, 290, 298, 298, 319, 319, 349, 349, 384, 384, 467, 467, 486, 486, 491, 491, 500, 500, 586, 586, 591, 591, 599, 599, 603, 603, 678, 678, 694, 694, 951, 951, 972, 972, 1062, 1062, 1076, 1076, 1152, 1152, 1175, 1175, 1225, 1225, 1268, 1268], "q = (0, 0, 1/2)": [76, 76, 83, 83, 110, 110, 119, 119, 135, 135, 143, 143, 159, 159, 179, 179, 194, 194, 214, 214, 225, 225, 235, 235, 246, 246, 291, 291, 298, 298, 316, 316, 360, 360, 408, 408, 471, 471, 481, 481, 487, 487, 497, 497, 583, 583, 590, 590, 598, 598, 600, 600, 689, 689, 695, 695, 949, 949, 979, 979, 1061, 1061, 1095, 1095, 1157, 1157, 1164, 1164, 1213, 1213, 1242, 1242], "q = (0, 1/2, 1/2)": [80, 80, 94, 94, 98, 98, 116, 116, 122, 122, 164, 164, 180, 180, 181, 181, 190, 190, 207, 207, 207, 207, 238, 238, 274, 274, 277, 277, 292, 292, 322, 322, 354, 354, 398, 398, 471, 471, 481, 481, 492, 492, 495, 495, 586, 586, 588, 588, 599, 599, 599, 599, 690, 690, 691, 691, 966, 966, 975, 975, 1065, 1065, 1092, 1092, 1158, 1158, 1162, 1162, 1221, 1221, 1231, 1231], "q = (1/2, 1/2, 0)": [86, 86, 94, 94, 107, 107, 135, 135, 145, 145, 165, 165, 177, 177, 186, 186, 187, 187, 211, 211, 226, 226, 233, 233, 247, 247, 279, 279, 288, 288, 329, 329, 345, 345, 382, 382, 471, 471, 481, 481, 496, 496, 504, 504, 581, 581, 591, 591, 599, 599, 601, 601, 685, 685, 688, 688, 956, 956, 966, 966, 1060, 1060, 1079, 1079, 1141, 1141, 1189, 1189, 1218, 1218, 1263, 1263], "q = (1/2, 0, 0)": [87, 88, 102, 104, 117, 121, 147, 148, 152, 153, 161, 163, 165, 174, 177, 182, 183, 186, 194, 201, 207, 221, 227, 237, 250, 266, 271, 280, 297, 316, 319, 326, 343, 355, 374, 388, 464, 478, 486, 486, 490, 494, 496, 499, 581, 586, 588, 593, 598, 599, 599, 601, 680, 685, 691, 692, 952, 954, 960, 975, 1056, 1065, 1067, 1092, 1125, 1156, 1184, 1193, 1211, 1239, 1239, 1274]}, "dispersion_cm-1": {"(ζ, 0, 0)": {"ζ = 0": [0, 0, 0, 78, 97, 118, 127, 135, 137, 142, 145, 151, 162, 170, 177, 182, 195, 203, 210, 214, 222, 226, 231, 244, 248, 250, 279, 283, 291, 316, 325, 330, 338, 368, 395, 427, 451, 476, 484, 488, 491, 494, 494, 500, 579, 588, 590, 591, 596, 597, 601, 608, 671, 680, 688, 700, 948, 951, 965, 986, 1056, 1066, 1067, 1135, 1145, 1146, 1148, 1169, 1203, 1217, 1228, 1285], "ζ = 1/4*": [63, 69, 72, 83, 114, 126, 129, 134, 141, 148, 153, 158, 172, 173, 178, 180, 188, 195, 202, 210, 214, 223, 224, 230, 256, 257, 265, 277, 307, 313, 327, 330, 344, 365, 386, 390, 461, 479, 485, 488, 490, 491, 496, 502, 579, 587, 588, 590, 597, 597, 601, 605, 678, 684, 687, 698, 949, 951, 962, 984, 1057, 1064, 1065, 1116, 1130, 1156, 1169, 1178, 1218, 1218, 1233, 1281], "ζ = 1/2": [87, 88, 102, 104, 117, 121, 147, 148, 152, 153, 161, 163, 165, 174, 177, 182, 183, 186, 194, 201, 207, 221, 227, 237, 250, 266, 271, 280, 297, 316, 319, 326, 343, 355, 374, 388, 464, 478, 486, 486, 490, 494, 496, 499, 581, 586, 588, 593, 598, 599, 599, 601, 680, 685, 691, 692, 952, 954, 960, 975, 1056, 1065, 1067, 1092, 1125, 1156, 1184, 1193, 1211, 1239, 1239, 1274]}, "(0, ζ, 0)": {"ζ = 0": [0, 0, 0, 78, 103, 108, 127, 135, 137, 143, 145, 151, 162, 170, 182, 182, 192, 198, 210, 214, 222, 226, 231, 244, 246, 250, 279, 285, 311, 312, 318, 325, 356, 363, 404, 405, 451, 476, 484, 488, 493, 494, 494, 498, 579, 588, 588, 592, 596, 597, 606, 606, 671, 680, 682, 701, 948, 965, 986, 998, 1056, 1067, 1134, 1141, 1145, 1146, 1160, 1169, 1199, 1203, 1217, 1228], "ζ = 1/4*": [36, 39, 68, 75, 98, 107, 118, 137, 140, 149, 155, 157, 159, 172, 179, 181, 191, 199, 202, 210, 216, 217, 232, 233, 240, 243, 294, 300, 312, 312, 317, 324, 354, 360, 403, 403, 455, 472, 483, 490, 491, 495, 495, 498, 580, 585, 590, 592, 598, 599, 605, 606, 672, 679, 685, 698, 951, 962, 988, 996, 1058, 1065, 1134, 1139, 1146, 1147, 1162, 1168, 1200, 1203, 1219, 1227], "ζ = 1/2": [62, 62, 74, 74, 105, 105, 131, 131, 152, 152, 160, 160, 167, 167, 176, 176, 180, 180, 205, 205, 217, 217, 225, 225, 240, 240, 311, 311, 312, 312, 316, 316, 354, 354, 402, 402, 464, 464, 485, 485, 494, 494, 496, 496, 582, 582, 591, 591, 600, 600, 604, 604, 676, 676, 692, 692, 957, 957, 993, 993, 1061, 1061, 1136, 1136, 1147, 1147, 1166, 1166, 1202, 1202, 1222, 1222]}, "(0, 0, ζ)": {"ζ = 0": [0, 0, 0, 78, 97, 111, 127, 136, 137, 142, 145, 151, 162, 170, 177, 182, 198, 206, 210, 214, 222, 226, 231, 244, 250, 254, 279, 283, 290, 316, 316, 325, 338, 367, 395, 431, 451, 476, 484, 491, 492, 494, 494, 494, 579, 588, 588, 590, 596, 597, 601, 606, 671, 680, 700, 705, 948, 951, 967, 986, 1056, 1066, 1078, 1145, 1146, 1148, 1162, 1169, 1203, 1217, 1228, 1246], "ζ = 1/4*": [42, 48, 68, 81, 98, 103, 122, 137, 138, 144, 145, 151, 155, 165, 172, 186, 191, 195, 215, 215, 221, 231, 235, 237, 246, 254, 282, 289, 297, 298, 312, 329, 348, 365, 398, 422, 459, 475, 484, 486, 488, 491, 495, 497, 580, 586, 589, 590, 596, 598, 601, 603, 678, 685, 698, 702, 948, 950, 971, 985, 1057, 1065, 1081, 1120, 1149, 1159, 1163, 1168, 1207, 1216, 1234, 1246], "ζ = 1/2": [76, 76, 83, 83, 110, 110, 119, 119, 135, 135, 143, 143, 159, 159, 179, 179, 194, 194, 214, 214, 225, 225, 235, 235, 246, 246, 291, 291, 298, 298, 316, 316, 360, 360, 408, 408, 471, 471, 481, 481, 487, 487, 497, 497, 583, 583, 590, 590, 598, 598, 600, 600, 689, 689, 695, 695, 949, 949, 979, 979, 1061, 1061, 1095, 1095, 1157, 1157, 1164, 1164, 1213, 1213, 1242, 1242]}}, "density_of_states": {"bin_width_cm-1": 100, "percent_of_modes": [6, 20, 15, 9, 10, 9, 9, 0, 0, 6, 5, 6, 6]}, "mean_frequency_cm-1": 510, "mean_frequency_by_element_cm-1": {"Cu": 194, "Mg": 312, "S": 693, "O": 529}, "debye_temperature_of_the_mean_frequency_K": 979, "widest_gap_cm-1": 243, "branch_groups": [{"branches": 36, "range_cm-1": [0, 434], "kinetic_energy_percent": {"O": 58, "Cu": 16, "Mg": 15, "S": 11}}, {"branches": 8, "range_cm-1": [451, 505], "kinetic_energy_percent": {"O": 92}}, {"branches": 8, "range_cm-1": [575, 609], "kinetic_energy_percent": {"O": 74, "S": 25}}, {"branches": 4, "range_cm-1": [671, 705], "kinetic_energy_percent": {"O": 75, "S": 21}}, {"branches": 4, "range_cm-1": [948, 998], "kinetic_energy_percent": {"O": 77, "S": 22}}, {"branches": 12, "range_cm-1": [1056, 1286], "kinetic_energy_percent": {"O": 65, "S": 35}}], "zero_point_energy_meV_per_atom": 94.9, "vibrational_free_energy_meV_per_atom": {"50 K": 95, "100 K": 94, "200 K": 86, "298 K": 72, "600 K": 0, "1000 K": -147}, "vibrational_entropy_J_per_K_mol_atoms": {"50 K": 1.0, "100 K": 4.0, "200 K": 10.5, "298 K": 16.1, "600 K": 29.3, "1000 K": 40.8}, "isochoric_heat_capacity_J_per_K_mol_atoms": {"50 K": 2.4, "100 K": 6.6, "200 K": 12.4, "298 K": 15.9, "600 K": 21.3, "1000 K": 23.4}, "isochoric_specific_heat_at_298_K_J_per_g_K": 0.683, "mean_on_site_force_constant_N_per_m": {"Cu": 201, "Mg": 158, "S": 1245, "O": 382}, "rms_displacement_along_one_axis_at_298_K_Å": {"Cu": 0.095, "Mg": 0.083, "S": 0.073, "O": 0.098}, "rms_displacement_along_one_axis_at_0_K_Å": {"Cu": 0.045, "Mg": 0.052, "S": 0.04, "O": 0.059}, "rms_displacement_by_axis_at_298_K_Å": {"Cu": {"a": 0.108, "b": 0.088, "c": 0.074}, "Mg": {"a": 0.082, "b": 0.085, "c": 0.082}, "S": {"a": 0.074, "b": 0.069, "c": 0.071}, "O": {"a": 0.101, "b": 0.098, "c": 0.093}}}, "structure": {"cell": {"a": 4.889, "b": 8.413, "c": 7.909, "beta": 121.6}, "sites": [["Cu", "2a", 0, 0, 0], ["Mg", "2d", 0.5, 0, 0.5], ["S", "4e", 0.1845, 0.1826, 0.7261], ["O", "4e", 0.1268, 0.6389, 0.9448], ["O", "4e", 0.191, 0.1376, 0.2441], ["O", "4e", 0.2373, 0.1206, 0.9156], ["O", "4e", 0.4502, 0.1301, 0.7047]], "relaxed_in": "r²SCAN", "starting_structure": "a calculated one from the Open Quantum Materials Database"}, "ground_state": {"method": "r²SCAN", "program": "dft", "energy_above_hull_meV_per_atom": 0, "magnetic_order": "antiferromagnetic"}, "notes_on_the_results": {"notes": ["The zone's boundary is listed only where a wave doubles the cell. The softest mode there has 43% of its kinetic energy on Cu, 41% on O and 12% on S. Cu moves furthest.", "The forces are those of its calculated antiferromagnetic order at 0 K.", "The remaining notes are on the crystal's structure and ground state.", "Without a U, the gap in r²SCAN of a compound with moments on an open d shell can be several times too narrow."]}, "run_times": {"this_property": ["r²SCAN single point, 174 runs (spin-polarised): from 16 s (24 atoms, 96 k-points) to 96 s (48 atoms, 48 k-points) on 16 vCPUs (AMD EPYC), summing to 2.6 h.", "PBEsol+U single point, 4 runs (24 atoms, spin-polarised): from 15 s (24 k-points, light settings) to 20 s (36 k-points) on 4 vCPUs (AMD EPYC), summing to 68 s.", "PBEsol+U single point (24 atoms, 144 k-points, spin-polarised): 24 s on 16 vCPUs (AMD EPYC).", "PBEsol+U search for the lowest filling of the orbitals, 2 runs (24 atoms, 12 k-points, spin-polarised, light settings): 10 to 14 s each on 4 vCPUs (AMD EPYC).", "PBEsol+U relaxation (24 atoms, 36 k-points, spin-polarised, 6 steps): 20 s on 16 vCPUs (AMD EPYC).", "PBEsol+U single point with band energies, 2 runs (24 atoms, 144 k-points, spin-polarised): 27 s (bands at 30 k-points) and 40 s (bands at 102 k-points) on 16 vCPUs (AMD EPYC).", "PBEsol+U DFPT permittivity and Born charges with their ground state (24 atoms, 60 k-points, further k-points of its own for the field's response, spin-polarised): 65 s on 16 vCPUs (AMD EPYC).", "phonopy, phonon spectrum and thermal properties from given force constants (24 atoms): 7 s on 4 vCPUs (AMD EPYC).", "phonopy, phonon density of states from given force constants (24 atoms): 3 s on 4 vCPUs (AMD EPYC).", "phonopy, phonon dispersion from given force constants (24 atoms): 2 s on 4 vCPUs (AMD EPYC).", "Together these used 42 vCPU-hours."]}}